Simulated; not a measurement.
{"formula": "CaGdCuSeS2", "space_group": "Cmcm", "property": "orbital make-up of the electronic states", "method": {"name": "r²SCAN, with Löwdin's projections of the states", "program": "our DFT code", "known_error": "In our tests on 61 crystals, our DFT code and VASP agreed within 0.05 eV on a centre and 1 point on a share nine times in ten, but another choice of orbitals often changes a share by 10 to 60% of itself, and typically moves a centre by 0.1 eV, or by 0.3 for an early metal's d and 0.7 for a metal's p."}, "notes": ["Our DFT code projects the states on free atoms' orbitals, made orthogonal by Löwdin's method, and our own script averages over energy, so counts and shares are approximate.", "A shell's centre is the mean energy of the middle 80% of its filled states, over all its element's atoms, and its marks are the means around their 10% and 90% points. Its count includes its share of the bonds, so a formally empty shell has one too.", "r²SCAN puts Gd's filled 4f states about 3 eV too high, and its empty ones too low.", "Energies are from the valence-band top, and states are counted down to −12 eV, or −17 for Gd 5d, Se 4p and S 3p. A shell may have gaps between its marks, so its centre is a mean and needn't be a level. Weight in a distant band can pull a mark far out, and the centre too.", "The shares of the highest filled and the lowest empty state are means over any states that are degenerate with them. Those within 0.3 eV can differ, since a flatter band nearby can outweigh that state.", "The rest of the states lies in shells that aren't named, such as most elements' outer s, or in no orbital, as between the atoms. Most metals' empty p shells aren't projected on, so their neighbours' counts and shares take in part of that weight.", "The empty d shell of Ca is projected on for the shares, and not for the counts.", "The d shells of Ca and Gd are wide enough to take in part of the neighbours' states, so their weight in the filled states can be too high.", "These states are calculated without spin–orbit coupling, which would split Gd 4f and Se 4p.", "The remaining notes are on the crystal's structure and ground state.", "The gap in r²SCAN is typically 20 to 30% too narrow, by our tests.", "r²SCAN can choose the wrong magnetic order, or give one to a crystal that really has none."], "caution": "The crystal's structure or ground state is in some doubt; see the notes after the results.", "structure": {"cell": {"a": 3.904, "b": 12.872, "c": 10.646}, "sites": [["Ca", "4c", 0, 0.2318, 0.25], ["Gd", "4a", 0, 0, 0], ["Cu", "4c", 0, 0.524, 0.25], ["Se", "4c", 0, 0.9061, 0.25], ["S", "8f", 0, 0.3644, 0.5813]], "relaxed_in": "r²SCAN", "starting_structure": "a calculated one from the Open Quantum Materials Database"}, "values": {"filled_shells": {"Gd 5d": {"electrons_per_atom": 1.9, "centre_eV": null, "lower_mark_eV": null, "upper_mark_eV": -1.0}, "Gd 4f": {"electrons_per_atom": 7.1, "centre_eV": -4.81, "lower_mark_eV": -4.9, "upper_mark_eV": -4.6}, "Cu 3d": {"electrons_per_atom": 9.7, "centre_eV": -1.97, "lower_mark_eV": -3.5, "upper_mark_eV": -0.7}, "Se 4p": {"electrons_per_atom": 5.0, "centre_eV": -2.9, "lower_mark_eV": -4.6, "upper_mark_eV": -0.6}, "S 3p": {"electrons_per_atom": 5.0, "centre_eV": -2.86, "lower_mark_eV": -4.3, "upper_mark_eV": -0.9}}, "shares_within_0.3_eV_of_the_valence_band_top_percent": {"Cu 3d": 38, "Se 4p": 29, "S 3p": 24, "Ca 3d": 2, "Gd 5d": 2, "Gd 4f": 2, "the rest": 2}, "shares_within_0.3_eV_of_the_conduction_band_bottom_percent": {"Gd 5d": 60, "Ca 3d": 20, "S 3p": 7, "Cu 3d": 3, "Gd 4f": 3, "Se 4p": 1, "the rest": 6}, "shares_of_the_highest_filled_state_percent": {"Se 4p": 39, "Cu 3d": 34, "S 3p": 21, "Ca 3d": 2, "Gd 4f": 2, "the rest": 1}, "shares_of_the_lowest_empty_state_percent": {"Gd 5d": 60, "Ca 3d": 21, "Cu 3d": 6, "S 3p": 5, "Se 4p": 2, "the rest": 6}}, "ground_state": {"method": "r²SCAN", "program": "our DFT code", "energy_above_hull_meV_per_atom": 22, "magnetic_order": "antiferromagnetic", "kind_of_order_is_decided_in_this_method": false}, "notes_on_the_results": {"notes": ["Part of Gd 5d lies far down, among the s bands, which pull its lower mark down to −12.2 eV, and can pull its centre too, which comes out at −3.89 eV, so neither is given as a value.", "The remaining notes are on the crystal's structure and ground state.", "The magnetic order is undecided, since the lowest states are too close to rank with confidence.", "The gap depends on the order: in r²SCAN and on the same k-points, another state, with a net moment of 7.0 μB per formula unit, has a gap that is 0.21 eV narrower."]}, "run_times": {"this_property": ["Our DFT code, r²SCAN single point with density of states, 2 runs (12 atoms, 147 k-points, 1,350-point k-mesh for the density of states, spin-polarised): 2.6 to 3.2 min each on 16 vCPUs (Intel Xeon).", "Of these, the runs added for the analysis of the shells (methods run: r²SCAN) used 42 vCPU-minutes.", "Of these, the runs added for the analysis of the band edges (methods run: r²SCAN) used 52 vCPU-minutes.", "A calculation may also rest on runs that weren't added for it."]}}